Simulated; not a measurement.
{"formula": "La4Ag2Au3", "space_group": "C2/m", "property": "optical response and colour of a metal", "method": {"name": "r²SCAN", "program": "dft", "known_error": "In our tests on 21 metals, its reflectance near 633 nm missed the measured one by 4 percentage points in the median, but by 19 to 28 in copper, TiN and AuAl₂, and in an earlier test by 38 in VN."}, "notes": ["The spectrum is that of independent particles, without local fields or spin–orbit coupling. The free electrons' damping isn't calculated, but taken as 0.1 eV. The transitions between bands are smeared by 0.1 eV, and their lifetimes, which would smooth peaks and dips, are left out.", "A reflectance is a flat surface's at normal incidence, and the colour is that of its mirror reflection in daylight. They and ε are means over polarisations. The film is free-standing and has that mean ε, and the sunlight is AM1.5G. The sphere is far smaller than the wavelength, and a value for a range is a mean over photon energy.", "r²SCAN puts the filled d bands of Ag and Au too high, so any transitions from them begin too low, in a true metal by some tenths of an eV. r²SCAN misplaces the f levels of La, so the transitions from or to them are unreliable.", "The lowest plasmon is taken as the first energy at which ε₁ rises through zero with an ε₂ under 2, or under 5 if that zero is sharp. The strongest peak of energy loss can lie far higher. Over 8 eV ε₁ often grazes zero, so the plasmon can be many eV wide, and another zero could have counted. Its energy hasn't been tested against measurement."], "structure": {"cell": {"a": 10.715, "b": 4.933, "c": 9.051, "beta": 98.46}, "sites": [["La", "4i", 0.0822, 0, 0.3443], ["La", "4i", 0.3448, 0, 0.0785], ["Ag", "4i", 0.232, 0, 0.7066], ["Au", "2a", 0, 0, 0], ["Au", "4i", 0.3781, 0, 0.4198]], "relaxed_in": "r²SCAN", "starting_structure": "a calculated one from the Alexandria database"}, "values": {"unscreened_plasma_energy_of_free_electrons_eV": 2.63, "least_unscreened_plasma_energy_over_polarisations_eV": 2.43, "polarisation_of_plasmon_and_onset": "in the direction in which the crystal conducts best", "lowest_plasmon_eV": 11.41, "interband_onset_eV": null, "reflectance_percent": {"450 nm": 48, "550 nm": 58, "633 nm": 65, "650 nm": 65}, "permittivity_at_633_nm": {"ε1": -9.5, "ε2": 14}, "interband_ε2": {"0.5 eV": 91, "0.75 eV": 62, "1 eV": 44, "1.25 eV": 33, "1.5 eV": 24, "2 eV": 13, "3 eV": 6.7, "5 eV": 6.6}, "plasmonic_quality_−ε1/ε2_at_633_nm": 0.68, "colour_CIELAB": {"L*": 81, "a*": 2, "b*": 10, "C*": 10}, "sunlight_absorbed_by_an_opaque_piece_percent": 37, "daylight_through_a_10_nm_film_percent": 36, "width_of_hyperbolic_range_eV": 0.0, "absorption_of_a_small_sphere_in_water_um2_per_um3": {"400 to 700 nm": 28, "700 to 1350 nm": 4.8}, "mean_interband_ε2_from_800_to_2500_nm": 47}, "ground_state": {"method": "r²SCAN", "program": "dft", "energy_above_hull_meV_per_atom": 98, "magnetic_order": "none"}, "notes_on_the_results": {"notes": ["The free electrons' plasma energy is 2.63 eV (2.9 along b, 2.6 perpendicular to the bc plane and 2.4 along c). The plasmon is given for light polarised in the direction in which the crystal conducts best. That polarisation's ε₁ first rises through zero at 3.49 eV, but with an ε₂ of 5.4 that is too damped to count as a plasmon. The lowest zero that is sharp, or has little loss, is the plasmon at 11.41 eV.", "Up to 8 eV, the mean ε₂ of the transitions between bands has a local peak of 6.9 at 5.2 eV. For light polarised in the direction in which the crystal conducts best, the ε₂ of the transitions between bands is already over 1 at 0.3 eV, the lowest energy that is looked at, so no onset is given. A clear window, in which it stays under 1 just above the plasmon, is looked for only where the plasmon lies under 5 eV.", "The absorption of a small sphere of it in water has no strong, clear peak between 0.5 and 5 eV, but rises to 60 μm² per μm³ by 5 eV. The sphere's plasmon needs ε₁ near −3.5 and a small ε₂.", "From 4.18 eV to 5.35 eV, ε₁ is negative for one polarisation and positive for another, and that is the widest of several such stretches. But to count as hyperbolic it has to be larger in size than ε₂ in both, and no such range is 0.05 eV wide. Within that stretch it comes nearest at 4.68 eV, where ε is −0.84 + 6.0i along a and 2.2 + 6.1i perpendicular to the ab plane."]}, "run_times": {"this_property": ["r²SCAN single point with independent-particle optics (9 atoms, 240 k-points, 185 bands, k·p interpolation between the k-points): 4.9 min on 4 vCPUs (Intel Xeon)."]}}